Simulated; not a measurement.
{"formula": "BiSn4Se7", "space_group": "Cm", "property": "plasma frequency and Fermi velocity", "method": {"name": "r²SCAN+rVV10", "program": "The DFT code and BoltzTraP2 26.3.1", "known_error": "In our tests on 28 metals, its plasma frequencies missed the measured ones by 13% in the median and were mostly too high, most of all in the magnets Fe and FeSn, at 1.7 and 2.6 times the measured."}, "notes": ["BoltzTraP2 interpolated the bands from 514 irreducible k-points. The sums over the Fermi surface are at 300 K, without spin–orbit coupling. The plasma frequency is Drude's, unscreened. All electrons are taken to have one mean free path λ, which isn't calculated. Correlations that make electrons heavier are left out."], "values": {"plasma_frequency_eV": 1.66, "rms_fermi_velocity_1e5_m_per_s": 2.68, "resistivity_times_mean_free_path_1e-16_ohm_m2": 53.3, "lowest_plasma_frequency_eV": 0.78, "highest_plasma_frequency_eV": 2.04, "resistivity_times_mean_free_path_along_best_axis_1e-16_ohm_m2": 36.9, "resistivity_times_mean_free_path_along_worst_axis_1e-16_ohm_m2": 171}, "structure": {"cell": {"a": 13.202, "b": 4.03, "c": 12.787, "beta": 104.25}, "sites": [["Bi", "2a", 0, 0, 0], ["Sn", "2a", 0.1423, 0, 0.4299], ["Sn", "2a", 0.2505, 0, 0.8606], ["Sn", "2a", 0.4876, 0, 0.6267], ["Sn", "2a", 0.8162, 0, 0.2676], ["Se", "2a", 0.1368, 0, 0.6418], ["Se", "2a", 0.1619, 0, 0.2269], ["Se", "2a", 0.3752, 0, 0.067], ["Se", "2a", 0.4942, 0, 0.4009], ["Se", "2a", 0.6131, 0, 0.8935], ["Se", "2a", 0.7896, 0, 0.4763], ["Se", "2a", 0.8663, 0, 0.7961]], "relaxed_in": "r²SCAN+rVV10", "starting_structure": "a calculated one from the Alexandria database"}, "ground_state": {"method": "r²SCAN+rVV10", "program": "dft", "energy_above_hull_meV_per_atom": 44, "magnetic_order": "none"}, "notes_on_the_results": {"notes": ["The plasma frequency is 2.04 eV along b, 1.86 along a and 0.78 normal to the ab plane, with a root mean square of 1.66. On their own k-mesh, these sums have 0.40 states per eV and atom at the Fermi level.", "The resistivity times λ is 36.9 × 10⁻¹⁶ Ω m² at 2° from a, 43.0 along b and 171 at 2° from the normal to the ab plane, with a harmonic mean of 53.3."]}, "run_times": {"this_property": ["r²SCAN+rVV10 single point with band energies, 5 runs (12 atoms, 144 k-points): from 22 s (bands at 69 k-points) to 61 s (bands at 320 k-points) on 16 vCPUs (AMD EPYC), summing to 3.7 min.", "BoltzTraP2, band interpolation and Boltzmann transport, 3 runs (12 atoms, 3 bands): from 2 s (69 irreducible k-points) to 3 s (514 irreducible k-points) on 4 vCPUs (AMD EPYC), summing to 8 s.", "Together these used 60 vCPU-minutes."]}}